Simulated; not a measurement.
{"property": "XPS core-level shifts at a defect", "host": "orthorhombic Si₂N₂O", "formula": "Si2N2O", "space_group": "Cmc2_1", "defect": "F on a site of O next to F on a site of O", "symbol": "F_O–F_O(0)", "charge": 0, "series": ["Core-level shifts of F in orthorhombic Si₂N₂O", "Core-level shifts of the host's atoms around a guest on a site of O next to F on a site of O in orthorhombic Si₂N₂O"], "method": "Every value is calculated by DFT, and not measured, in the plane-wave PAW program VASP 6.6.1. The cell has 160 sites, on a lattice from r²SCAN in our DFT code, with one mean-value k-point, a cutoff of 410 eV and the PAW files F, N, O and Si_GW. The start is the lowest state of this charge in an earlier search of many sites, shapes and spins, in r²SCAN and HSE06. Its relaxation is in the meta-GGA r²SCAN, as a closed shell. That state's bonds, charges and core levels are used to choose at most three atoms, within 5.5 Å of the defect. On that structure, r²SCAN, the screened hybrid HSE06 and the GGA PBEsol give each one's binding energy as the difference of two total energies (ΔSCF), without and with a whole core hole. Its electron leaves the cell, the valence electrons relax, and the atoms and the other core electrons are held. The hole has no spin, and there is no spin–orbit coupling. Such an energy holds a constant of the PAW file, so only its shift is given, from a reference in the same supercell. Our own code aligns each cell with the perfect one by its far atoms' core levels, and takes out the potential of a charged defect's images, as Kumagai and Oba's point charges (Phys. Rev. B 89, 195205) in the crystal's calculated static permittivity. Bader charges are from critic2, with the smooth valence density summed in the whole density's basins, so they can differ from all-electron ones. The warm-ups start from neutral atoms' density, which in a charged cell draws a harmless warning from VASP's mixer (BRMIX).", "definitions": "A positive shift is to a higher binding energy. It's that between two peaks of one sample, with one Fermi level, in the limit of few defects. A defect that moves the Fermi level also moves all the peaks together, which isn't counted. A charged defect's own potential is counted, with no screening by free carriers or by a nearby defect of the other sign. The initial-state part is from the Kohn–Sham core level in the ground state, and the screening part is the rest, which is negative where the electrons screen the hole better than at the reference. The final state is the one that an SCF with a closed shell reached, and there are no satellites, widths or intensities. Few atoms lie beside a dilute defect, so a shift doesn't show that its peak could be seen. A small v is a vacancy.", "lab_check": "This method missed its lab check, whose mark was a mean miss of 25%. On 36 shifts of a host's atom with one or two known bonds changed, r²SCAN's mean miss was 0.63 eV, or 56% of the measured shifts' mean size (59% in HSE06 and 52% in PBEsol). Of the 34 that were measured at 0.3 eV or more, it gave 33 the right sign and 1 almost no shift, but it gave the smaller shift of Si–H in silicon the wrong sign. All are lines of O, C, Si, Ge or As, so no metal's line was checked, and none was measured at a lone defect in a bulk crystal. They are of the same bond at a surface, at an interface or in a film, where its strain, screening and charge differ. Our shift was too large in 13 of the 14 where our defect was charged (mostly O–H), and too small in 15 of the 22 where it was neutral. On 6 shifts between two forms of a guest, mostly in heavily doped or implanted samples, r²SCAN's mean miss was 2.55 eV (89%), with every sign right. Most of that miss is from two shifts in SiO₂ between forms of opposite charge, which it made about 2.5 times too large.", "known_error": "In our tests in r²SCAN, a cell about twice as large moved 35 shifts at 16 charged defects by a mean 0.02 eV (1.5% of their mean size) and at most 0.08, and 12 shifts at 6 neutral ones by a mean 0.04 eV (6%) and at most 0.15, at a deep defect in silicon. A cutoff of 600 eV with harder PAW files for the light elements moved 20 shifts by a mean 0.01 eV (0.7%). Like atoms' core levels in the perfect cells differ by up to 0.04 eV, and mostly by under 0.01, so a shift of under 0.1 eV means little. Searching 61 defects again, with three times the random moves, found a lower state at 7 of their 183 stable charges (4%).", "notes": ["In our tests on a few gas molecules, the frozen core of this PAW file for Si made Si 2p shifts about 10% larger than all-electron ΔSCF's in PySCF with bonds to F or Cl, and about 20% with bonds to O."], "lines": [{"line": "F 1s", "atom": "F1", "which": "the defect's own F", "neighbours_in_r²SCAN": "1 Si at 1.75 Å", "Bader_charge_in_r²SCAN_e": -0.89, "against": "the line of F_O(+1) in the same crystal", "shift_eV": {"r²SCAN": -5.08, "HSE06": -5.14, "PBEsol": -4.86}, "agreement_between_methods": "The three methods agree on the sign. They span 0.28 eV, or 6% of their mean size.", "parts_in_r²SCAN_eV": {"initial_state": -4.7, "screening": -0.38}, "alignment_and_images_included_in_r²SCAN_eV": -0.55, "reference_sites_in_r²SCAN": [{"neighbours": "2 Si at 1.79 Å", "Bader_charge_e": -0.92}]}, {"line": "F 1s", "atom": "F2", "which": "the defect's own F", "neighbours_in_r²SCAN": "2 Si at 1.76 to 1.81 Å", "Bader_charge_in_r²SCAN_e": -0.92, "against": "the line of F_O(+1) in the same crystal", "shift_eV": {"r²SCAN": -0.76, "HSE06": -0.76, "PBEsol": -0.75}, "agreement_between_methods": "The three methods agree on the sign. They span 0.01 eV, or 1% of their mean size.", "parts_in_r²SCAN_eV": {"initial_state": -0.73, "screening": -0.03}, "alignment_and_images_included_in_r²SCAN_eV": -0.55, "reference_sites_in_r²SCAN": [{"neighbours": "2 Si at 1.79 Å", "Bader_charge_e": -0.92}]}, {"line": "Si 2p", "atom": "Si3", "which": "the Si whose bonds the defect changes most, or one of several such, which is on or near a site of its own, 1.2 Å from the nearest part of the defect", "neighbours_in_r²SCAN": "1 F at 1.75 Å, 3 N at 1.78 to 1.99 Å and 1 Si at 2.45 Å", "Bader_charge_in_r²SCAN_e": 2.52, "against": "the line of Si in the perfect crystal", "shift_eV": {"r²SCAN": -0.54, "HSE06": -0.48, "PBEsol": -0.48}, "agreement_between_methods": "The three methods agree on the sign. They span 0.06 eV, or 12% of their mean size.", "parts_in_r²SCAN_eV": {"initial_state": -0.02, "screening": -0.52}, "alignment_and_images_included_in_r²SCAN_eV": 0.0, "reference_sites_in_r²SCAN": [{"neighbours": "1 O at 1.63 Å and 3 N at 1.72 to 1.73 Å", "Bader_charge_e": 3.13}]}], "structure_in_r²SCAN": {"shape": "One F lies between the sites, with 1 Si at 1.75 Å. One F lies on a 2-fold site of O, with 2 Si at 1.76 to 1.81 Å. A 2-fold site of O is empty, 1.59 Å from the F and 3.35 Å from the F. Those two atoms are 4.88 Å apart. Of the host's other atoms, these have drawn together: Si–Si from 3.14 to 2.45 Å.", "largest_force_eV_per_Å": 0.02, "triplet_above_the_closed_shell_at_this_structure_and_k_point_eV": 3.91, "nearest_and_most_shifted_atoms": {"columns": "atom, x, y and z (Å from the defect's middle), Bader charge (e), and initial-state shift (eV; F 1s, N 1s, O 1s and Si 2p) from its own site in the perfect crystal, or for one of the defect's own atoms from its reference", "rows": ["F1 -0.198 1.659 -1.349 -0.89 -4.70", "F2 0.109 -1.973 1.901 -0.92 -0.73", "Si3 -1.052 0.201 -0.886 +2.52 -0.02", "Si4 1.387 -0.052 -0.799 +2.17 -0.23", "Si5 1.821 -1.659 1.615 +3.10 +0.85", "Si6 -1.635 -1.617 1.562 +3.08 +0.59", "N7 -2.275 1.210 -0.040 -2.28 -0.36", "N8 2.392 1.201 -0.041 -2.29 +0.02", "O9 0.071 3.584 -3.060 -1.63 -0.29", "N10 -1.750 -1.486 -0.090 -2.25 -0.13", "N11 -1.737 -0.137 -2.495 -2.29 -0.37", "N12 2.021 -0.174 2.396 -2.31 +0.44", "N13 -2.364 -2.911 2.379 -2.30 +0.40", "N14 2.564 -2.947 2.402 -2.30 +0.48", "N15 -1.838 -0.155 2.389 -2.31 +0.33", "N16 1.950 -0.174 -2.464 -2.29 -0.08"]}, "references": {"F_O(+1)": "One F lies on a 2-fold site of O, with 2 Si at 1.79 Å."}, "primitive_cell_Å": ["0.0000 0.0000 4.8559", "4.4423 2.7505 0.0000", "-4.4423 2.7505 0.0000"], "supercell_matrix": [[-2, 2, 1], [-2, -2, -1], [0, -2, 1]], "nearest_image_Å": 13.5}, "run_times": ["r²SCAN relaxation in VASP, with core levels and a triplet's single point, 2 runs (160 atoms): 799 to 1,355 s each on 16 vCPUs (AMD EPYC).", "r²SCAN relaxation of the perfect cell in VASP, with core levels (160 atoms): 292 s on 16 vCPUs (AMD EPYC).", "r²SCAN single point in VASP, and its Bader charges in critic2, 3 runs (160 atoms): 364 to 421 s each on 16 vCPUs (AMD EPYC).", "r²SCAN single points without a core hole and with each, in VASP, from a semilocal warm-up, 4 runs (160 atoms): 512 to 1,690 s each on 16 vCPUs (AMD EPYC).", "HSE06 single point without a core hole, in VASP, from a semilocal warm-up, 3 runs (160 atoms): 656 to 838 s each on 16 vCPUs (AMD EPYC).", "HSE06 single point with a core hole, in VASP, from a semilocal warm-up, 6 runs (160 atoms): 675 to 1,088 s each on 16 vCPUs (AMD EPYC).", "PBEsol single points without a core hole and with each, in VASP, from a semilocal warm-up, 4 runs (160 atoms): 149 to 335 s each on 16 vCPUs (AMD EPYC).", "PBEsol single point without a core hole, in VASP, from a semilocal warm-up (160 atoms): 70 s on 16 vCPUs (AMD EPYC)."]}